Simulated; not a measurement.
{"formula": "RuSbAs", "space_group": "Pmn2_1", "property": "lattice thermal conductivity", "of": {"temperature_K": 300}, "method": {"name": "the phonons' Boltzmann equation with three-phonon, four-phonon and isotope scattering, and wave-like tunnelling between branches, on forces from r²SCAN", "program": "The DFT code, phono3py 4.13 and FourPhonon 1.3, with our own scripts for the force constants", "known_error": "In our test of r²SCAN near 300 K on 44 crystals that are bonded in three dimensions, it lay typically 13% above single crystals' measured values and 50% above polycrystals', and one in ten was off by a factor of 2."}, "notes": ["Sb and As are ordered here on sites with like surroundings, over which a real sample may mix them at random. The conductivity is the ordered model's. Scattering by disorder is left out, so the disordered alloy's may be several times lower, above all where it mixes unlike masses.", "The conductivity is a mean over directions, for the perfect lattice as it is at 0 K, whether or not that survives to this temperature.", "The force constants were fitted to the forces in 244 randomly displaced supercells, with Born charges found by perturbation theory with r²SCAN.", "The strongest bonds set the cubic forces' share, which says little of a loosely held atom.", "The carriers' medians are weighted by the heat that each mode carries, and that of the free path needn't be the product of the other two. These medians follow whichever modes still carry the heat, so more scattering can raise them.", "Branches are counted from the lowest at each wavevector.", "The phonons' mesh has 2,079 wavevectors, and a listed mode's share of the heat is that of all its equivalent wavevectors together. The modes nearest Γ also stand for the longer waves that the mesh misses, so their shares, and those of the lowest frequencies, depend on the mesh.", "The grains' walls are taken to scatter every phonon. The values by axis within one grain include tunnelling.", "Wavevectors q are in the reciprocal axes of the conventional cell.", "The values leave out spin–orbit coupling."], "caution": "The crystal's structure or ground state is in some doubt; see the notes after the results.", "structure": {"cell": {"a": 3.117, "b": 5.703, "c": 6.463}, "sites": [["Ru", "2a", 0, 0.2298, 0], ["Sb", "2a", 0, 0.4205, 0.369], ["As", "2a", 0, 0.066, 0.6432]], "relaxed_in": "r²SCAN", "starting_structure": "a calculated one from the Open Quantum Materials Database"}, "values": {"conductivity_W_per_m_K": 24, "conductivity_by_axis_W_per_m_K": {"a": 27, "b": 22, "c": 24}, "isotopically_pure_conductivity_W_per_m_K": 25, "conductivity_in_100_nm_grains_W_per_m_K": 14, "conductivity_by_axis_within_one_100_nm_grain_W_per_m_K": {"a": 17, "b": 12, "c": 13}, "frequency_below_which_heat_is_carried_in_100_nm_grains_cm-1": {"50%": 116, "90%": 189}, "percent_of_heat_by_the_lowest_three_branches_in_100_nm_grains": 50, "lattice_thermal_diffusivity_mm2_per_s": 12, "isochoric_heat_capacity_MJ_per_m3_K": 2.02, "heat_carriers": {"median_free_path_nm": 56, "median_speed_km_per_s": 2.5, "median_lifetime_ps": 22, "percent_of_heat_capacity_that_carries_half_the_heat": 3.6}, "frequency_below_which_heat_is_carried_cm-1": {"50%": 89, "90%": 179}, "percent_of_heat_by_frequency_cm-1": {"0 to 20": 4, "20 to 40": 13, "40 to 60": 13, "60 to 80": 14, "80 to 100": 14, "100 to 120": 8, "120 to 140": 8, "140 to 160": 8, "160 to 180": 8, "180 to 200": 6, "over 200": 4}, "percent_of_heat_by_branch": {"1": 23, "2": 18, "3": 24, "4": 7, "5": 4, "6": 3, "7 to 18": 21}, "modes_that_carry_the_most_heat": [{"branch": 3, "at": "q = (0, 1/11, 0)", "equivalent_wavevectors": 2, "frequency_cm-1": 30, "speed_km_per_s": 5.6, "lifetime_ps": 190, "percent_of_heat": 1.6}, {"branch": 3, "at": "q = (1/21, 1/11, 1/9)", "equivalent_wavevectors": 8, "frequency_cm-1": 53, "speed_km_per_s": 5.5, "lifetime_ps": 50, "percent_of_heat": 1.3}, {"branch": 1, "at": "q = (0, 0, 1/9)", "equivalent_wavevectors": 2, "frequency_cm-1": 15, "speed_km_per_s": 2.7, "lifetime_ps": 560, "percent_of_heat": 1.2}, {"branch": 3, "at": "q = (1/21, 0, 1/9)", "equivalent_wavevectors": 4, "frequency_cm-1": 40, "speed_km_per_s": 5.4, "lifetime_ps": 83, "percent_of_heat": 1.1}, {"branch": 1, "at": "q = (1/21, 0, 0)", "equivalent_wavevectors": 2, "frequency_cm-1": 12, "speed_km_per_s": 2.7, "lifetime_ps": 600, "percent_of_heat": 1.1}, {"branch": 1, "at": "q = (1/21, 1/11, 1/9)", "equivalent_wavevectors": 8, "frequency_cm-1": 28, "speed_km_per_s": 3.0, "lifetime_ps": 130, "percent_of_heat": 1.0}, {"branch": 3, "at": "q = (1/21, 1/11, 0)", "equivalent_wavevectors": 4, "frequency_cm-1": 42, "speed_km_per_s": 5.6, "lifetime_ps": 66, "percent_of_heat": 0.9}, {"branch": 3, "at": "q = (1/21, 0, 0)", "equivalent_wavevectors": 2, "frequency_cm-1": 27, "speed_km_per_s": 5.1, "lifetime_ps": 140, "percent_of_heat": 0.9}], "heat_capacity_weighted_anharmonic_linewidth_percent_of_frequency": 0.28, "cubic_forces_at_classical_thermal_displacements_percent_of_harmonic": 13, "four_phonon_percent_of_heat_carrying_phonons_scattering": 5, "tunnelling_percent_of_conductivity": 0}, "ground_state": {"method": "r²SCAN", "program": "dft", "energy_above_hull_meV_per_atom": 23, "magnetic_order": "none"}, "notes_on_the_results": {"notes": ["The conductivity would be 6% higher without four-phonon scattering, and 4% lower in the relaxation-time approximation.", "Our own correction for the longest sound waves, which phono3py's mesh samples poorly, gives 7% of the conductivity.", "By the fitted force constants, the lowest optical mode at Γ is 98 cm⁻¹, moving the atoms mostly along a, with 95% of its kinetic energy on Sb; and the lowest mode of the waves that double the cell, at q = (0, 0, 1/2), is 67 cm⁻¹, moving the atoms mostly along a, with 58% of its kinetic energy on Sb, 23% on Ru and 19% on As. A mode can be low because its atoms are heavy, so these shares needn't show which atom is held most loosely.", "A separate calculation of its harmonic spectrum, by frozen waves, found no imaginary mode at its own wavevectors.", "The remaining notes are on the crystal's structure and ground state.", "In r²SCAN, a gap as narrow as this crystal's is often half the real one, or less."]}, "run_times": {"this_property": ["Drawing of randomly displaced supercells: 1 s on 4 vCPUs (AMD EPYC).", "r²SCAN single point, 204 runs: from 6 s (24 atoms, 32 k-points) to 55 s (30 atoms, 36 k-points) on 16 vCPUs, summing to 76 min.", "r²SCAN single point, 44 runs (18 atoms, 48 k-points): 30 to 75 s each on 4 vCPUs (Intel Xeon), summing to 36 min.", "r²SCAN DFPT permittivity and Born charges with their ground state (6 atoms, 200 k-points, further k-points of its own for the field's response): 29 s on 16 vCPUs (Intel Xeon).", "phono3py and FourPhonon, phonon Boltzmann transport with three-phonon scattering and randomly sampled four-phonon processes, after a fit of force constants to given forces (6 atoms, 2,079 three-phonon q-points): 5.1 min on 16 vCPUs (AMD EPYC).", "Together these used 24 vCPU-hours."]}}